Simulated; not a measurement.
{"formula": "RbKMnF4", "space_group": "I4mm", "property": "relaxed structure and formation energy", "method": {"name": "r²SCAN+U (U = 1.7 eV on Mn)", "program": "dft", "known_error": "On oxides and halides with a U in our tests, it missed measured formation enthalpies by 0.03 eV per atom and volumes by 1% on average. Its competing phases and elements may have used any of our builds. Put on one zero, their energies agreed within 0.13 meV per atom in nine of ten, but about one magnetic run in fifty ended in another state."}, "notes": ["A learned potential took the relaxation's first steps, and DFT finished it. No distortion of lower symmetry was looked for, except any that an order of spins or orbitals brings, so the crystal may be unstable against one.", "The hull is built from a list of measured and predicted phases of these elements, in the same method. Most of those were relaxed by a learned potential and then loosely by DFT, which in a few left the potential's cell as it was.", "The energies of the metals with a U, and of O₂, F₂ and Cl₂, each have a shift that is fitted to measured formation enthalpies.", "In our tests on fluorides of Cr and Co, the method favoured the metal's higher valence by about 0.2 eV per metal atom, which bears on the energy above the hull.", "A label such as F1 counts that element's sites, in the structure's order.", "The formation energy is relative to bcc Rb, bcc K, Mn's fitted energy and F₂'s fitted energy.", "Our list of phases has no other structure of this formula, so none was compared.", "Its gap is called direct or indirect in the zone of the magnetic cell, which is twice as large as the crystal's primitive cell and folds its bands.", "In our tests on five chlorides and bromides, the gap in r²SCAN with a U was up to 1.5 eV too narrow. We have tested no fluoride, whose gap may be several eV too narrow.", "r²SCAN+U can choose the wrong magnetic order, or give one to a crystal that really has none."], "values": {"formation_energy_eV_per_atom": -3.004, "energy_above_hull_meV_per_atom": 9, "band_gap_eV": 3.87, "gap_is_direct": false, "least_direct_gap_eV": 3.96, "density_g_per_cm3": 3.54, "volume_Å3_per_atom": 17.12, "magnetic_order": "antiferromagnetic", "kind_of_order_is_decided_in_this_method": true, "net_moment_μB_per_formula_unit": 0.0, "dimensions_of_bonding": 3, "is_polar": true, "nearest_neighbours_Å": {"Mn–F": 2.1, "Rb–F": 2.68, "K–F": 2.69}, "neighbours": {"Rb": "9 F (1 at 2.68, 4 at 2.93 and 4 at 2.98 Å)", "K": "9 F (1 at 2.69, 4 at 2.84 and 4 at 2.98 Å)", "Mn": "6 F (5 at 2.10 and 1 at 2.13 Å) [MnF₆ octahedron]", "F1": "1 Mn at 2.13 Å, 1 K at 2.69 Å and 4 Rb at 2.98 Å", "F2": "1 Mn at 2.10 Å, 1 Rb at 2.68 Å and 4 K at 2.98 Å", "F3": "2 Mn at 2.10 Å (177° apart), 2 K at 2.84 Å and 2 Rb at 2.93 Å"}, "shortest_distances_of_other_pairs_Å": {"K–Mn": 3.56, "Rb–Mn": 3.58, "Rb–K": 3.95}, "lowest_mixture_of_other_formulas": [{"formula": "RbMnF3", "space_group": "Pm-3m", "share_of_atoms": 0.714, "formation_energy_eV_per_atom": -3.043, "structure_is_from": "the Materials Project"}, {"formula": "KF", "space_group": "Fm-3m", "share_of_atoms": 0.286, "formation_energy_eV_per_atom": -2.939, "structure_is_from": "the Materials Project"}], "energy_above_that_mixture_meV_per_atom": 9}, "structure": {"cell": {"a": 4.206, "c": 13.549}, "sites": [["Rb", "2a", 0, 0, 0], ["K", "2a", 0, 0, 0.2915], ["Mn", "2a", 0, 0, 0.6474], ["F", "2a", 0, 0, 0.4902], ["F", "2a", 0, 0, 0.8022], ["F", "4b", 0, 0.5, 0.1508]], "relaxed_in": "r²SCAN+U (U = 1.7 eV on Mn)", "before_relaxation": {"source": "a calculated one from the Alexandria database", "space_group": "I4mm", "cell": {"a": 4.274, "c": 13.753}, "sites": [["Rb", "2a", 0, 0, 0], ["K", "2a", 0, 0, 0.2933], ["Mn", "2a", 0, 0, 0.6484], ["F", "2a", 0, 0, 0.4914], ["F", "2a", 0, 0, 0.8031], ["F", "4b", 0, 0.5, 0.1513]]}}, "notes_on_the_results": {"notes": ["Through its 6 F, Mn shares corners with 4 Mn (Mn–F–Mn 177°). That count leaves out Rb and K.", "Occupations of the d shells' natural orbitals, out of 1 for each spin, with U = 1.7 eV on Mn: Mn, majority 1.00 × 3, 0.99 × 2 and minority 0.08 × 2, 0.03 × 3."]}, "run_times": {"relaxation_and_ground_state": ["The learned potential PET-OMat, first guess at the structure, which DFT may not use (7 atoms): 9 s on 4 vCPUs (Intel Xeon).", "r²SCAN+U single point, 8 runs (spin-polarised): from 6 s (7 atoms, 64 k-points, light settings) to 19 s (7 atoms, 400 k-points) on 4 vCPUs (Intel Xeon), summing to 81 s.", "r²SCAN+U single point (14 atoms, 200 k-points, spin-polarised): 15 s on 16 vCPUs (Intel Xeon).", "r²SCAN+U relaxation (7 atoms, 72 k-points, spin-polarised, 6 steps): 15 s on 4 vCPUs (Intel Xeon).", "r²SCAN+U single point with band energies, 2 runs (14 atoms, 200 k-points, spin-polarised): 11 s (bands at 63 k-points) and 17 s (bands at 38 k-points) on 16 vCPUs.", "Together these used 18 vCPU-minutes."]}}